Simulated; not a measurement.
{"formula": "Mg5CrRh6", "space_group": "Immm", "property": "Bader charges", "method": {"name": "r²SCAN, with Bader's analysis of the density", "program": "our DFT code", "known_error": "In our tests on over 100 crystals, our DFT code's and VASP's mean charges of an element differed by 0.01 e in the median, and by about 0.3 e at most, in perchlorates, where our DFT code's match a calculation with all the electrons."}, "notes": ["Sites are numbered by element in the order of the structure's list, and are given only where an element's atoms differ by 0.05 e or more.", "A Bader charge is not an oxidation state: in a salt it's usually smaller, and in an alloy it also counts how the atoms share the space.", "Our own script averages the atoms' charges, and gives any maximum of the density on a bond between two like atoms of a non-metal or metalloid to those atoms.", "Electrons between the atoms, as in an electride, count as an atom's unless the density has a maximum there.", "The remaining notes are on the crystal's structure and ground state.", "r²SCAN puts the magnetic metals Cr, Fe and Co too low in energy beside many of their compounds, so one that has been made can seem unstable, most of all where that element is among its competing phases.", "r²SCAN can give a metal moments that are too large, or that the real one lacks, and can choose the wrong order."], "values": {"mean_charges_e": {"Mg": 1.59, "Cr": 0.92, "Rh": -1.47}, "charges_of_unlike_sites_e": {"Rh1": -1.36, "Rh2": -1.53}, "mean_basin_volumes_Å3": {"Mg": 5.1, "Cr": 10.6, "Rh": 23.0}}, "structure": {"cell": {"a": 4.335, "b": 6.16, "c": 13.016}, "sites": [["Mg", "2a", 0, 0, 0], ["Mg", "4i", 0, 0, 0.3317], ["Mg", "4j", 0.5, 0, 0.1664], ["Cr", "2d", 0.5, 0, 0.5], ["Rh", "4h", 0, 0.2411, 0.5], ["Rh", "8l", 0, 0.2548, 0.1627]], "relaxed_in": "r²SCAN", "starting_structure": "a guess, made by putting other elements into another crystal's structure, and relaxing or resizing it with learned potentials"}, "ground_state": {"method": "r²SCAN", "program": "our DFT code", "energy_above_hull_meV_per_atom": 5, "magnetic_order": "antiferromagnetic"}, "run_times": {"this_property": ["Our DFT code, r²SCAN single point with Bader charges (24 atoms, 288 k-points, spin-polarised): 88 s on 16 vCPUs (AMD EPYC)."]}}